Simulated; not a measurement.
{"material": "amorphous SiO₂/largely crystalline HfO₂ with an oxide layer of 75% Ra and 25% Ta", "family": "dipole layers between amorphous silica and largely crystalline hafnia", "design": {"dopant": "Ra", "codopant": "Ta", "share": 25}, "added_cations_1e14_per_cm2": {"Ra": 5.44, "Ta": 1.81}, "method": "Learned potentials made this structure. NEP89 quenched the two films, and PET-MAD relaxed them, and then, with every mass set to 25 u, melted the middle of the stack at 5000 K, held it at 3200 K for 4.5 ps, cooled it to 1400 K in 9 ps and then to 100 K, and relaxed it. r²SCAN at 500 eV (PAW, Γ point, dipole correction) then relaxed it for up to 12 steps, towards 0.12 eV/Å. Atoms tagged 0 stayed where the potentials put them, and those tagged 2 moved as one body. The undoped stacks' and crystalline oxides' values were calculated beforehand in the DFT code, with the same PAW files. A threshold shift is the vacuum step of a blank, which is the same stack with a layer of HfO₂, less this stack's.", "check_against_measurements": "This method missed its check: for six elements, differences between mean shifts were 0.32 V off, where 0.25 was allowed and predicting no change gives 0.44. That supports a large change's direction, and not its size. The other quantities are unchecked. No measured shift was compared for Ra.", "limits": "There is no silicon channel, gate metal or fixed charge, and the layer was put at the interface by hand. The potentials have no explicit long-range electrostatics. PET-MAD's energies favour large dipoles more than r²SCAN's do, so it probably exaggerates differences between layers. The slab's free faces can set its gap. The melt's height is fixed by an assumed volume for each oxide, which the added thickness mostly repeats.", "note": "This is one small glass. Its step scatters from glass to glass by 0.6 to 1.2 V, depending on the layer, so only the mean of many is a prediction. A state's shares are as the DFT code divides it among the atoms, and another division would give other shares.", "zero_of_the_shifts": "The blank only adds HfO₂ to HfO₂, which should shift nothing, yet its vacuum step lies 0.26 ± 0.05 V from that of the stack with no layer, for an unknown cause. So the zero of these shifts is unsure by about that much, and those from the blank were mostly more negative than the measured ones.", "threshold_shift_of_all_cells_V": {"mean": -0.951, "standard_error": 0.089, "cells": 128, "mean_from_the_stack_with_no_layer": -0.686}, "r2SCAN": {"vacuum_step_hafnia_less_silica_eV": -0.117, "slab_gap_eV": 3.367, "highest_filled_state_shares": {"O": 0.95, "Si": 0.0, "Hf": 0.05, "Ra": 0.01, "Ta": 0.0}, "lowest_empty_state_shares": {"O": 0.51, "Si": 0.03, "Hf": 0.02, "Ra": 0.43, "Ta": 0.01}, "threshold_shift_V": -1.74, "largest_force_left_eV_per_angstrom": 0.102, "dopants": {"Ra": {"effective_coordination_number": 5.14, "oxygen_bond_angstrom": 2.726, "share_of_its_oxygens_on_Si": 0.25, "share_of_its_oxygens_on_Hf": 0.62}, "Ta": {"effective_coordination_number": 4.53, "oxygen_bond_angstrom": 1.919, "share_of_its_oxygens_on_Si": 0.33, "share_of_its_oxygens_on_Hf": 0.33}}, "Si_O_Si_bridges": 44, "oxygens_on_one_Si": 7, "O_O_bonds": 0}, "structure_from_the_learned_potentials": {"cell_angstrom": [10.5, 10.5, 30.0], "elements": "O O Si O Si O O O O O Si Si O O O O O O O Si O O Si O O O O O Si O O O O Si O Si O Si O O Si O O O Si O O O Si O Si Si Si Si Si O O O O O O O O O Si Si Si Si O Si O Si Hf O O O Hf Hf O O O O O O Hf Hf O O O O O O O O O O O O O O O Hf Hf O O Hf Hf O O Hf Hf O O O Hf O O Hf Hf Hf O Hf O O O O O Hf O O Hf Hf O Hf O O O O Hf Hf O O Hf Hf Ra O Ra Ta O Ta O Ra O O Ra Ra Ra O O O O O O", "tags": "0001001101111000001110110011010100000101011001001011111111001111100000001122122121212221211112212222221121111222212211221121211222112111121211121111111111111111111", "positions_angstrom": [[3.497, 2.172, 6.233], [4.709, 10.22, 8.56], [0.591, 2.062, 8.595], [7.502, 2.575, 9.392], [2.102, 1.363, 6.243], [1.678, 7.81, 5.135], [0.84, 2.076, 10.166], [2.904, 3.708, 10.767], [9.574, 1.588, 8.251], [8.645, 0.327, 10.386], [6.879, 4.016, 9.709], [9.226, 5.154, 11.509], [5.5, 3.846, 10.517], [1.025, 2.388, 5.578], [9.637, 4.157, 6.326], [4.038, 8.484, 5.787], [7.383, 0.137, 8.202], [5.687, 0.768, 6.393], [5.026, 8.312, 10.356], [4.21, 4.545, 11.13], [9.979, 6.144, 10.396], [10.448, 8.305, 8.868], [4.608, 1.022, 9.572], [7.855, 4.781, 10.747], [1.365, 6.654, 7.516], [8.922, 6.267, 7.946], [8.17, 8.097, 9.898], [2.359, 7.89, 9.813], [2.509, 8.99, 5.893], [0.139, 2.62, 14.422], [2.26, 10.498, 5.368], [5.696, 0.933, 10.816], [4.19, 7.248, 8.164], [8.236, 1.189, 9.07], [9.948, 6.637, 5.6], [6.011, 10.142, 7.534], [7.526, 5.428, 5.906], [3.906, 7.367, 9.707], [5.747, 3.474, 6.308], [5.97, 7.024, 12.416], [4.978, 2.168, 6.847], [9.566, 8.28, 14.606], [10.125, 3.889, 11.964], [4.911, 2.234, 8.49], [9.001, 5.64, 6.455], [4.598, 6.546, 14.664], [5.216, 6.1, 6.268], [1.629, 1.094, 7.792], [2.203, 2.265, 10.996], [0.963, 3.523, 7.955], [5.448, 5.884, 13.445], [9.34, 7.152, 9.242], [5.693, 8.44, 11.79], [5.971, 0.308, 12.296], [8.632, 9.303, 10.956], [3.915, 6.002, 10.521], [6.357, 1.045, 13.596], [3.226, 1.139, 10.407], [6.573, 4.87, 8.361], [2.074, 9.091, 7.446], [1.516, 4.757, 13.608], [7.072, 9.417, 11.808], [1.782, 2.266, 12.544], [4.862, 9.574, 12.618], [0.706, 3.448, 13.183], [6.244, 4.941, 6.754], [4.938, 7.596, 6.796], [1.471, 7.997, 8.441], [6.199, 8.6, 7.068], [1.042, 6.544, 5.917], [1.518, 5.007, 5.633], [0.704, 3.779, 6.352], [9.89, 9.05, 20.683], [4.495, 2.624, 21.002], [6.328, 6.599, 23.05], [9.828, 4.076, 22.86], [6.314, 3.775, 20.834], [8.078, 5.484, 23.342], [8.073, 9.363, 24.796], [6.449, 10.197, 19.058], [6.328, 4.075, 22.858], [8.067, 2.637, 20.934], [2.827, 6.599, 23.051], [9.749, 10.375, 19.1], [4.577, 5.485, 23.342], [1.076, 0.236, 23.328], [8.081, 6.924, 24.862], [1.031, 2.684, 20.912], [9.826, 1.356, 23.042], [10.327, 7.833, 18.904], [8.015, 5.123, 21.121], [2.816, 2.391, 19.145], [7.2, 4.683, 16.724], [4.575, 9.364, 24.8], [4.577, 6.923, 24.865], [8.075, 8.053, 20.641], [6.324, 9.327, 22.846], [4.575, 4.11, 24.811], [9.827, 6.602, 23.04], [4.575, 1.668, 24.856], [9.828, 9.33, 22.844], [6.328, 8.074, 24.432], [2.782, 3.736, 20.77], [8.102, 0.017, 21.183], [2.827, 9.325, 22.846], [9.767, 3.843, 20.728], [8.103, 1.192, 19.471], [1.083, 10.433, 21.072], [9.763, 2.399, 19.152], [1.076, 5.484, 23.341], [9.828, 8.072, 24.427], [1.078, 4.11, 24.813], [1.076, 1.668, 24.858], [4.56, 10.402, 21.132], [2.827, 8.073, 24.433], [2.826, 1.351, 23.04], [5.848, 4.685, 19.032], [6.088, 3.134, 17.551], [9.827, 2.818, 24.44], [6.327, 2.817, 24.438], [6.251, 2.234, 19.375], [4.417, 1.173, 19.475], [8.076, 4.11, 24.814], [1.094, 7.897, 21.092], [2.825, 4.075, 22.857], [4.549, 5.224, 21.191], [2.75, 7.582, 19.148], [4.575, 0.235, 23.326], [1.072, 6.923, 24.862], [6.326, 1.351, 23.044], [1.052, 1.274, 19.371], [6.418, 9.154, 20.77], [8.076, 1.668, 24.86], [2.83, 9.033, 20.676], [1.082, 5.19, 21.266], [4.718, 4.294, 16.41], [2.802, 10.338, 19.144], [1.076, 9.363, 24.798], [1.11, 6.416, 19.661], [8.077, 0.238, 23.327], [7.212, 7.364, 15.866], [5.258, 6.878, 17.62], [4.373, 6.264, 19.399], [2.827, 2.817, 24.436], [9.67, 3.319, 16.606], [4.528, 4.777, 12.708], [2.734, 2.65, 15.778], [8.614, 6.729, 14.667], [7.63, 1.801, 17.272], [5.769, 5.867, 16.128], [10.155, 5.047, 19.106], [8.097, 6.527, 18.619], [6.772, 5.4, 14.233], [9.676, 5.861, 15.816], [0.455, 9.319, 16.819], [1.189, 7.255, 12.664], [6.367, 10.224, 16.055], [9.844, 8.899, 11.827], [4.845, 7.892, 20.515], [9.036, 6.085, 12.831], [2.726, 5.074, 19.197], [1.038, 1.286, 17.307], [4.772, 1.574, 17.308]]}, "structure_after_r2SCAN": {"cell_angstrom": [10.5, 10.5, 30.0], "elements": "O O Si O Si O O O O O Si Si O O O O O O O Si O O Si O O O O O Si O O O O Si O Si O Si O O Si O O O Si O O O Si O Si Si Si Si Si O O O O O O O O O Si Si Si Si O Si O Si Hf O O O Hf Hf O O O O O O Hf Hf O O O O O O O O O O O O O O O Hf Hf O O Hf Hf O O Hf Hf O O O Hf O O Hf Hf Hf O Hf O O O O O Hf O O Hf Hf O Hf O O O O Hf Hf O O Hf Hf Ra O Ra Ta O Ta O Ra O O Ra Ra Ra O O O O O O", "tags": "0001001101111000001110110011010100000101011001001011111111001111100000001122122121212221211112212222221121111222212211221121211222112111121211121111111111111111111", "positions_angstrom": [[3.497, 2.172, 6.233], [4.709, 10.22, 8.56], [0.591, 2.062, 8.595], [7.513, 2.587, 9.358], [2.102, 1.363, 6.243], [1.678, 7.81, 5.135], [0.831, 2.043, 10.158], [2.932, 3.657, 10.578], [9.574, 1.588, 8.251], [8.572, 0.346, 10.401], [6.89, 4.02, 9.715], [9.206, 5.185, 11.552], [5.503, 3.824, 10.481], [1.025, 2.388, 5.578], [9.637, 4.157, 6.326], [4.038, 8.484, 5.787], [7.383, 0.137, 8.202], [5.687, 0.768, 6.393], [4.972, 8.317, 10.389], [4.188, 4.515, 11.062], [9.951, 6.2, 10.44], [10.448, 8.305, 8.868], [4.601, 1.021, 9.583], [7.853, 4.813, 10.728], [1.365, 6.654, 7.516], [8.922, 6.267, 7.946], [8.146, 8.12, 9.874], [2.352, 7.897, 9.809], [2.509, 8.99, 5.893], [0.38, 3.132, 14.484], [2.26, 10.498, 5.368], [5.671, 0.931, 10.833], [4.19, 7.248, 8.164], [8.236, 1.189, 9.07], [9.948, 6.637, 5.6], [6.011, 10.142, 7.534], [7.526, 5.428, 5.906], [3.888, 7.355, 9.707], [5.747, 3.474, 6.308], [5.816, 7.028, 12.508], [4.978, 2.168, 6.847], [9.337, 8.19, 14.806], [10.059, 3.871, 11.934], [4.911, 2.234, 8.49], [9.001, 5.64, 6.455], [4.426, 6.342, 14.674], [5.216, 6.1, 6.268], [1.629, 1.094, 7.792], [2.204, 2.271, 10.966], [0.963, 3.523, 7.955], [5.33, 5.784, 13.452], [9.328, 7.164, 9.259], [5.608, 8.436, 11.841], [5.93, 0.315, 12.328], [8.524, 9.324, 10.964], [3.927, 5.98, 10.474], [6.353, 1.029, 13.621], [3.202, 1.098, 10.4], [6.573, 4.87, 8.361], [2.074, 9.091, 7.446], [1.58, 5.088, 13.027], [6.988, 9.396, 11.801], [1.805, 2.389, 12.511], [4.796, 9.595, 12.644], [0.809, 3.701, 13.063], [6.244, 4.941, 6.754], [4.938, 7.596, 6.796], [1.471, 7.997, 8.441], [6.199, 8.6, 7.068], [1.042, 6.544, 5.917], [1.518, 5.007, 5.633], [0.704, 3.779, 6.352], [9.586, 8.679, 20.7], [4.208, 2.264, 21.019], [6.028, 6.226, 23.074], [9.528, 3.704, 22.884], [6.04, 3.435, 20.853], [7.778, 5.111, 23.366], [7.774, 8.99, 24.82], [6.174, 9.851, 19.057], [6.028, 3.702, 22.882], [7.789, 2.284, 20.95], [2.528, 6.226, 23.075], [9.47, 10.013, 19.133], [4.277, 5.112, 23.366], [0.776, -0.136, 23.352], [7.781, 6.551, 24.886], [0.754, 2.316, 20.932], [9.527, 0.983, 23.066], [10.023, 7.464, 19.006], [7.721, 4.758, 21.151], [2.532, 2.029, 19.15], [6.95, 4.346, 16.715], [4.275, 8.991, 24.823], [4.278, 6.551, 24.889], [7.771, 7.705, 20.668], [6.025, 8.954, 22.87], [4.276, 3.737, 24.835], [9.528, 6.229, 23.064], [4.276, 1.296, 24.88], [9.528, 8.957, 22.868], [6.028, 7.701, 24.456], [2.497, 3.363, 20.787], [7.788, -0.325, 21.206], [2.528, 8.952, 22.869], [9.494, 3.48, 20.741], [7.835, 0.858, 19.474], [0.805, 10.064, 21.084], [9.497, 2.054, 19.175], [0.776, 5.112, 23.364], [9.528, 7.699, 24.451], [0.778, 3.738, 24.836], [0.777, 1.295, 24.882], [4.268, 10.049, 21.152], [2.528, 7.7, 24.457], [2.527, 0.978, 23.064], [5.561, 4.344, 19.047], [5.829, 2.797, 17.572], [9.528, 2.445, 24.464], [6.027, 2.444, 24.462], [5.97, 1.907, 19.409], [4.141, 0.826, 19.478], [7.776, 3.737, 24.838], [0.824, 7.527, 21.155], [2.526, 3.702, 22.881], [4.254, 4.873, 21.208], [2.436, 7.232, 19.145], [4.276, -0.138, 23.35], [0.773, 6.55, 24.886], [6.027, 0.979, 23.068], [0.754, 0.906, 19.365], [6.138, 8.816, 20.788], [7.777, 1.295, 24.884], [2.544, 8.678, 20.697], [0.787, 4.815, 21.303], [4.48, 3.964, 16.364], [2.53, 9.958, 19.147], [0.776, 8.99, 24.822], [0.818, 6.056, 19.721], [7.777, -0.135, 23.351], [6.982, 7.113, 15.947], [4.949, 6.518, 17.612], [4.083, 5.913, 19.406], [2.527, 2.444, 24.46], [9.453, 3.07, 16.636], [4.492, 4.683, 12.634], [2.509, 2.22, 15.876], [8.452, 6.592, 14.777], [7.391, 1.504, 17.354], [5.53, 5.537, 16.132], [9.887, 4.682, 19.133], [7.806, 6.162, 18.624], [6.643, 5.257, 14.219], [9.482, 5.712, 15.937], [0.487, 8.788, 17.02], [1.052, 7.524, 12.712], [6.288, 9.872, 16.216], [9.718, 8.991, 11.879], [4.557, 7.546, 20.503], [8.964, 6.07, 12.888], [2.44, 4.724, 19.23], [0.761, 0.857, 17.322], [4.546, 1.22, 17.346]]}, "run_times": ["melt and quench of 2 cells with the learned potential PET-MAD, 64 runs (163 atoms): 2,093 to 5,482 s each on 4 vCPUs (AMD EPYC, Intel Xeon).", "r²SCAN relaxation, 128 runs (163 atoms): 359 to 2,235 s each on 16 vCPUs (AMD EPYC, Intel Xeon).", "HSE06 single point, 4 runs (163 atoms): 521 to 1,198 s each on 16 vCPUs (AMD EPYC, Intel Xeon)."]}